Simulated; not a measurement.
{"formula": "HfGe", "space_group": "Pnma", "property": "plasma frequency and Fermi velocity", "method": {"name": "r²SCAN", "program": "The DFT code and BoltzTraP2 26.3.1", "known_error": "In our tests on 28 metals, its plasma frequencies missed the measured ones by 13% in the median and were mostly too high, most of all in the magnets Fe and FeSn, at 1.7 and 2.6 times the measured."}, "notes": ["BoltzTraP2 interpolated the bands from 4250 irreducible k-points. The sums over the Fermi surface are at 300 K, without spin–orbit coupling. The plasma frequency is Drude's, unscreened. All electrons are taken to have one mean free path λ, which isn't calculated. Correlations that make electrons heavier are left out."], "values": {"plasma_frequency_eV": 2.56, "rms_fermi_velocity_1e5_m_per_s": 5.26, "resistivity_times_mean_free_path_1e-16_ohm_m2": 41.4, "lowest_plasma_frequency_eV": 2.44, "highest_plasma_frequency_eV": 2.66, "resistivity_times_mean_free_path_along_best_axis_1e-16_ohm_m2": 38.4, "resistivity_times_mean_free_path_along_worst_axis_1e-16_ohm_m2": 45.5}, "structure": {"cell": {"a": 6.962, "b": 3.914, "c": 5.33}, "sites": [["Hf", "4c", 0.1776, 0.25, 0.1346], ["Ge", "4c", 0.0484, 0.25, 0.6567]], "relaxed_in": "r²SCAN", "starting_structure": "a calculated one, made by putting other elements into a structure from the Materials Project or the Crystallography Open Database and relaxing it with the learned potential PET-OMat"}, "ground_state": {"method": "r²SCAN", "program": "dft", "energy_above_hull_meV_per_atom": 2, "magnetic_order": "none"}, "notes_on_the_results": {"notes": ["The plasma frequency is 2.66 eV along b, 2.58 along c and 2.44 along a, with a root mean square of 2.56. On their own k-mesh, these sums have 0.16 states per eV and atom at the Fermi level.", "The resistivity times λ is 38.4 × 10⁻¹⁶ Ω m² along b, 40.9 along c and 45.5 along a, with a harmonic mean of 41.4."]}, "run_times": {"this_property": ["r²SCAN single point with band energies (8 atoms, 280 k-points, bands at 105 k-points): 23 s on 4 vCPUs (AMD EPYC).", "r²SCAN single point with band energies, 9 runs (8 atoms, 280 k-points): from 12 s (bands at 240 k-points) to 51 s (bands at 2,125 k-points) on 16 vCPUs (AMD EPYC), summing to 3.6 min.", "BoltzTraP2, band interpolation and Boltzmann transport, 4 runs (8 atoms, 4 bands): from 4 s (105 irreducible k-points) to 12 s (1,575 irreducible k-points) on 4 vCPUs (Intel Xeon), summing to 26 s.", "BoltzTraP2, band interpolation and Boltzmann transport (8 atoms, 4 bands, 4,250 irreducible k-points): 71 s on 32 vCPUs (AMD EPYC).", "Together these used 99 vCPU-minutes."]}}